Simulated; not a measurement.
{"formula": "Y2MgAl3", "space_group": "P6_3/mmc", "property": "plasma frequency and Fermi velocity", "method": {"name": "r²SCAN", "program": "The DFT code and BoltzTraP2 26.3.1", "known_error": "In our tests on 28 metals, its plasma frequencies missed the measured ones by 13% in the median and were mostly too high, most of all in the magnets Fe and FeSn, at 1.7 and 2.6 times the measured."}, "notes": ["BoltzTraP2 interpolated the bands from 448 irreducible k-points. The sums over the Fermi surface are at 300 K, without spin–orbit coupling. The plasma frequency is Drude's, unscreened. All electrons are taken to have one mean free path λ, which isn't calculated. Correlations that make electrons heavier are left out."], "structure": {"cell": {"a": 5.693, "c": 9.117}, "sites": [["Y", "4f", "1/3", "2/3", 0.0703], ["Mg", "2a", 0, 0, 0], ["Al", "6h", 0.8268, 0.6536, 0.25]], "relaxed_in": "r²SCAN", "starting_structure": "a calculated one from the Alexandria database"}, "values": {"plasma_frequency_eV": 3.46, "rms_fermi_velocity_1e5_m_per_s": 3.77, "resistivity_times_mean_free_path_1e-16_ohm_m2": 17.1, "lowest_plasma_frequency_eV": 3.17, "highest_plasma_frequency_eV": 3.59, "resistivity_times_mean_free_path_along_best_axis_1e-16_ohm_m2": 16.6, "resistivity_times_mean_free_path_along_worst_axis_1e-16_ohm_m2": 18.2}, "ground_state": {"method": "r²SCAN", "program": "dft", "energy_above_hull_meV_per_atom": 25, "magnetic_order": "none"}, "notes_on_the_results": {"notes": ["The plasma frequency is 3.59 eV in the ab plane and 3.17 along c, with a root mean square of 3.46. On their own k-mesh, these sums have 0.69 states per eV and atom at the Fermi level.", "The resistivity times λ is 16.6 × 10⁻¹⁶ Ω m² in the ab plane and 18.2 along c, with a harmonic mean of 17.1."]}, "run_times": {"this_property": ["r²SCAN single point with band energies (12 atoms, 245 k-points, bands at 30 k-points): 8 s on 4 vCPUs (AMD EPYC).", "r²SCAN single point with band energies, 6 runs (12 atoms, 245 k-points): from 7 s (bands at 95 k-points) to 11 s (bands at 320 k-points) on 16 vCPUs (AMD EPYC), summing to 58 s.", "BoltzTraP2, band interpolation and Boltzmann transport, 4 runs (12 atoms, 7 bands): from 4 s (95 irreducible k-points) to 5 s (448 irreducible k-points) on 4 vCPUs (Intel Xeon), summing to 19 s.", "Together these used 17 vCPU-minutes."]}}